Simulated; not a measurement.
{"formula": "Ba3PbBr4F4", "space_group": "P4mm", "property": "relaxed structure and formation energy", "method": {"name": "r²SCAN+rVV10", "program": "dft"}, "notes": ["A learned potential took the relaxation's first steps, and DFT finished it. No distortion of lower symmetry was looked for, except any that an order of spins or orbitals brings, so the crystal may be unstable against one.", "The values with spin–orbit coupling rest on a further run, with no atom moved. All the others leave it out. In our tests on four compounds of Pb, formation energies lay 0.12 eV per atom below measured enthalpies on average without the coupling, and 0.03 below with it.", "The hull is built from a list of measured and predicted phases of these elements, in the same method. Most of those were relaxed by a learned potential and then loosely by DFT, which in a few left the potential's cell as it was.", "Without spin–orbit coupling, which lowers free atoms of Tl, Pb, Bi and Po, the cohesive energy is too high.", "A label such as Ba1 counts that element's sites, in the structure's order.", "The formation energy is relative to bcc Ba, fcc Pb, solid Br₂ and F₂ molecules.", "Our list of phases has no other structure of this formula, so none was compared.", "Without spin–orbit coupling, the gap in r²SCAN+rVV10 of a halide of Tl or Pb is typically about 10% too narrow.", "With spin–orbit coupling a gap in r²SCAN+rVV10 is usually too narrow, so it needn't be nearer the real one than the gap without."], "values": {"formation_energy_eV_per_atom": -3.068, "energy_above_hull_meV_per_atom": 10, "cohesive_energy_eV_per_atom": 4.67, "band_gap_eV": 4.25, "gap_is_direct": false, "least_direct_gap_eV": 4.3, "density_g_per_cm3": 5.82, "volume_Å3_per_atom": 24.13, "magnetic_order": "none", "formation_energy_with_spin_orbit_eV_per_atom": -3.038, "band_gap_with_spin_orbit_eV": 3.61, "least_direct_gap_with_spin_orbit_eV": 3.75, "dimensions_of_bonding": 3, "is_polar": true, "nearest_neighbours_Å": {"Pb–F": 2.59, "Ba–F": 2.63, "Pb–Br": 3.25, "Br–F": 3.28, "Ba–Br": 3.35}, "neighbours": {"Ba1, Ba2 and Ba3": "4 F at 2.63 to 2.65 Å and 5 Br at 3.35 to 3.44 Å [more Br from 3.84 Å]", "Pb": "4 F at 2.59 Å and 5 Br (1 at 3.25 and 4 at 3.31 Å)", "Br1": "4 F at 3.28 Å, 4 Pb at 3.31 Å and 1 Ba at 3.39 Å", "Br2 and Br4": "5 Ba at 3.35 to 3.44 Å", "Br3": "1 Pb at 3.25 Å and 4 Ba at 3.36 Å", "F1": "2 Pb at 2.59 Å and 2 Ba at 2.63 Å", "F2": "4 Ba at 2.65 Å"}, "lowest_mixture_of_other_formulas": [{"formula": "BaBrF", "space_group": "P4/nmm", "share_of_atoms": 0.75, "formation_energy_eV_per_atom": -3.477, "structure_is_from": "the Materials Project"}, {"formula": "PbBrF", "space_group": "P4/nmm", "share_of_atoms": 0.25, "formation_energy_eV_per_atom": -1.882, "structure_is_from": "the Materials Project"}], "energy_above_that_mixture_meV_per_atom": 10}, "structure": {"cell": {"a": 4.427, "c": 14.775}, "sites": [["Ba", "1a", 0, 0, 0], ["Ba", "1a", 0, 0, 0.4895], ["Ba", "1b", 0.5, 0.5, 0.6861], ["Pb", "1b", 0.5, 0.5, 0.1873], ["Br", "1a", 0, 0, 0.26], ["Br", "1a", 0, 0, 0.7673], ["Br", "1b", 0.5, 0.5, 0.4073], ["Br", "1b", 0.5, 0.5, 0.9184], ["F", "2c", 0.5, 0, 0.0966], ["F", "2c", 0.5, 0, 0.5875]], "relaxed_in": "r²SCAN+rVV10", "before_relaxation": {"source": "a calculated one, made by putting other elements into a structure from the Materials Project or the Crystallography Open Database and relaxing it with the learned potential PET-OMat", "space_group": "P4mm", "cell": {"a": 4.484, "c": 15.262}, "sites": [["Ba", "1a", 0, 0, 0], ["Ba", "1a", 0, 0, 0.4872], ["Ba", "1b", 0.5, 0.5, 0.6843], ["Pb", "1b", 0.5, 0.5, 0.188], ["Br", "1a", 0, 0, 0.2603], ["Br", "1a", 0, 0, 0.7667], ["Br", "1b", 0.5, 0.5, 0.4038], ["Br", "1b", 0.5, 0.5, 0.9169], ["F", "2c", 0.5, 0, 0.097], ["F", "2c", 0.5, 0, 0.5849]]}}, "notes_on_the_results": {"notes": ["Through their 5 Br and 4 F, Ba1 and Ba2 each share faces with 4 Ba, edges with 4 Ba and 4 Pb, and corners with 4 Ba. Through its 5 Br and 4 F, Ba3 shares faces with 4 Ba, edges with 8 Ba, and corners with 4 Ba. Through its 5 Br and 4 F, Pb shares faces with 4 Pb, edges with 8 Ba, and corners with 4 Pb.", "No moments survive from a start with parallel spins.", "The band gap is indirect, from a point near k = (0.17, 0, 0.5) to Z. At their nearest, the two edges' k-points lie 0.24 Å⁻¹ apart. The least direct gap lies at Z. Here k is in the reciprocal axes of the conventional cell."], "on_the_method": {"known_error": "On compounds with a large volume per atom in our tests, it missed measured formation enthalpies by 0.06 eV per atom and volumes by 1.7% on average. Its competing phases and elements may have used any of our builds. Put on one zero, their energies agreed within 0.13 meV per atom in nine of ten, but about one magnetic run in fifty ended in another state."}}, "run_times": {"relaxation_and_ground_state": ["The learned potential PET-MAD, first guess at the structure, which DFT may not use (12 atoms): 11 s on 4 vCPUs (AMD EPYC).", "r²SCAN+rVV10 single point, 2 runs (12 atoms, 32 k-points): 11 s and 34 s (spin-polarised) on 4 vCPUs (Intel Xeon).", "r²SCAN+rVV10 relaxation, 2 runs (12 atoms): 15 s (32 k-points, 6 steps) and 39 s (144 k-points, 2 steps) on 4 vCPUs (Intel Xeon).", "r²SCAN+rVV10 single point with band energies (12 atoms, 32 k-points, bands at 43 k-points): 7 s on 16 vCPUs (Intel Xeon).", "r²SCAN+rVV10 single point with band energies (12 atoms, 32 k-points, bands at 10 k-points): 10 s on 4 vCPUs (Intel Xeon).", "r²SCAN+rVV10+SOC single point with band energies, 2 runs (12 atoms, 32 k-points): 10 s (with a search for the band edges over many further k-points) and 12 s (bands at 9 k-points) on 16 vCPUs (Intel Xeon).", "Together these used 16 vCPU-minutes."]}}